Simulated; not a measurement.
{"formula": "CsTmZnTe3", "space_group": "Cmcm", "property": "the gap and the moments in a hybrid functional", "method": {"name": "a hybrid functional, starting from the crystal as relaxed in r²SCAN+rVV10", "program": "dft", "settings": {"hybrid": "PBE0"}, "run_in": "PBE0", "as_run": ["The DFT code calculated the crystal as relaxed in r²SCAN+rVV10, with no atom moved, in PBE0, which has 25% exact exchange at every range, with the rest of exchange and correlation from PBE."], "in_general": "Bands and any moments are made self-consistent in the hybrid from the ground state's magnetic order, with atoms held and without spin–orbit coupling. The less a crystal screens, the more exact exchange it needs. In our tests against 125 nonmagnetic solids' measured gaps, HSE06 was mostly nearer where PBE0 gave under 5 eV, which averaged 0.5 too wide. PBE0 was nearer above. Beyond 6.5 eV both fell short. The DFT code gives the levels and the moments, and our own scripts find the band edges among them.", "caveats": ["The 4f electrons of Tm are held in the core, so these bands lack their levels, some of which may really lie inside a gap.", "Spin–orbit coupling, which is left out, may narrow this gap. In our tests on 257 tellurides, pooled over methods from PBE and r²SCAN to hybrids and G₀W₀, it took 0.2 eV off the gap in the median, and up to 0.6.", "Our PAW files hold the 4f electrons of Tm in the core, as those of a trivalent ion, so its 4f moments and levels are left out unless a method treats that shell by name."]}, "notes": ["The DFT code calculated the crystal as relaxed in r²SCAN+rVV10, with no atom moved, in PBE0, which has 25% exact exchange at every range, with the rest of exchange and correlation from PBE.", "The 4f electrons of Tm are held in the core, so these bands lack their levels, some of which may really lie inside a gap."], "structure": {"cell": {"a": 4.346, "b": 16.742, "c": 11.509}, "sites": [["Cs", "4c", 0, 0.2549, 0.25], ["Tm", "4a", 0, 0, 0], ["Zn", "4c", 0, 0.5401, 0.25], ["Te", "4c", 0, 0.9419, 0.25], ["Te", "8f", 0, 0.3784, 0.5547]], "relaxed_in": "r²SCAN+rVV10", "starting_structure": "a measured one from the Crystallography Open Database"}, "values": {"band_gap_by_PBE0_in_eV": 2.74}, "notes_on_the_results": {"notes": ["Band gap (PBE0): 2.74 eV, indirect, from Γ to the zone-boundary point k = (0, 1, 0). The least direct gap is 2.75 eV, at Γ. Spin–orbit coupling, which is left out, may narrow this gap. In our tests on 257 tellurides, pooled over methods from PBE and r²SCAN to hybrids and G₀W₀, it took 0.2 eV off the gap in the median, and up to 0.6. r²SCAN+rVV10's own gap is 1.72 eV, and direct. Here k is in the reciprocal axes of the conventional cell."]}, "run_times": {"this_calculation": ["PBE0 single point with band energies (12 atoms, 24 k-points, bands at 3 k-points): 1.9 min on 16 vCPUs (AMD EPYC)."]}}